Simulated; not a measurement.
{"film": "amorphous In–Ga–Zn oxide (In:Ga:Zn = 4:1:1)", "defect": "an oxygen vacancy", "series": "Oxygen vacancies in amorphous In–Ga–Zn oxide (In:Ga:Zn = 4:1:1), from site to site", "method": "Plane-wave PAW DFT in our DFT code, at the one k-point (¼, ¼, ¼) and at the film's own fixed lattice. r²SCAN found the structures, with the middle of a smooth cutoff at 330 eV in the searches and then at 540 eV. HSE06, DD-PBE0 and HISS are single points at those structures, at 510 eV. DD-PBE0 has 1/ε∞ = 0.257 of exact exchange, by the film's calculated ε∞, and HISS is a double range-separated hybrid. An even number of electrons was relaxed without spin, and then tested for a lower magnetic state in r²SCAN, but in the hybrids only at saddles with a narrow gap. \"HSE06, relaxed\" is no single point, but has each structure converged again in HSE06. At each charge DFT relaxed starting structures about the site, and for a full shell that stayed there a learned potential proposed more. The lowest form at the site was taken, which needn't be the lowest in the cell. Where hops were searched, it then settled, step by step, into any lower minimum that it reaches with its electrons kept, either over less than 0.2 eV or, if that minimum is no hop away, by a way no higher than its lowest hop. Values are for the settled form unless they say otherwise. A vacancy lies at that O site of the perfect film which is left over when all O are matched to those by the least movement, so it can move while trapped electrons stay on some of the same metals. An ionised one often settles at another site, and its main level then includes that move. Annealing, which wasn't done, would let an ionised one find lower sites and the glass close up further about it, and so raise its levels. A formation energy has the Fermi level at the conduction edge, counts O from ½O₂ and H from ½H₂ at rest, and has Kumagai and Oba's correction for a charge's images. A level (q/q′) is the Fermi level at which those charges tie. Levels are counted from the same method's conduction edge in the perfect cell, with its atoms at rest, so a negative one is in the gap and a positive one in the band. That edge is at Γ, from a 2×2×2 mesh. Electrons that spread over more than a quarter of the atoms are the band's, and give no value. Atoms' shares and charges, lengths and harmonic wavenumbers are r²SCAN's. A free energy adds the ideal gas and three modes for each atom that comes or goes, and no other change in the film's vibrations or edges. To see whether the glass itself had relaxed, each full shell's form was undone, with any missing O put back in the best of up to 25 holes. A form one hop away wasn't, and may include such a gain. It's the end of one of the lowest few hops, and others may end lower. In, Ga and Zn count as bonded to O within 2.65, 2.35 and 2.5 Å, and to H within 2.45, 2.2 and 2.25. A bond to O is broken or made if it passes that by 0.15 Å on both sides. Coordinates are in Å from the O, the vacant site, the H or the middle of two H.", "film's_making": "The film is modelled by 7 cubic, periodic and stoichiometric cells of 174 atoms, with no surface and no hydrogen of their own. A learned potential cooled each from a melt, at 10 K/ps from 1,900 to 700 K, at no pressure. 1 more of this film's cells was dropped for beginning to crystallise. r²SCAN relaxed the cells to zero pressure, though a cube keeps a shear stress of about 1 GPa, and aged them: it put a vacancy (neutral, and +2) or a proton at each O, or a hydride beside each metal atom, relaxed, undid that and relaxed again, and kept any form that was over 0.04 eV lower with no O–O or metal–metal bond. A wider search can still find lower ones. A sputtered or ALD film isn't made so, and its structure may differ.", "known_errors": "At 34 sites r²SCAN's search was repeated with twice the effort and another seed. Of their 60 forms, 49 kept their energy within 0.05 eV. Seven came out lower, by up to 0.4 eV (about 30% of r²SCAN's gap), and four higher, by up to 0.75. Forms in five compositions were relaxed again in cells eight times as large, in r²SCAN at the lower cutoff and with no new search. Some bare vacancies then gave their electrons to the band, and fell by 0.4 to 1.5 eV (30% of r²SCAN's gap or more), so the small cell can hold forms that a film wouldn't. They were all three neutral ones whose filled level lay within 0.3 eV of the conduction edge, three of 13 from there to 0.7, and seven of nine at +1 within 0.6, but none of 13 deeper forms. With electrons kept at the defect, 39 levels moved by 0.05 eV (root mean square; 4% of that gap), and 81 formation energies by 0.06, but 20 others, in which more than five atoms move over 0.5 Å, by 0.18 (15%). At the same structures, 16 r²SCAN levels differed in VASP by 0.04 eV, and 40 formation energies by 0.07 (root mean squares; 3 and 5% of the gap). From each method's conduction edge, 29 levels lay on average 0.57 eV higher in r²SCAN than in the RPA with G₀W₀'s edge, and 0.40 higher in HSE06 (19 and 14% of G₀W₀'s gap). DD-PBE0's and HISS's differed from the RPA's by 2 and 5% of it (root mean squares), though their gaps are 17% wider. Where the ionised vacancy barely stays at its site, how far it settles depends on the search. ", "lab_check": "We found no measured thermodynamic level or formation energy of this defect in an amorphous film, so those and their trends with composition are unchecked. In crystalline ZnO, each method makes the vacancy deep, with no stable +1 charge, as is observed. Its filled level's depth there was 32% (1.0 eV) less than its absorption peak's energy in HSE06, which misses our bar of 0.8 eV, and 9 to 11% less in DD-PBE0 and HISS. With no bar set, 53 neutral vacancies' filled levels in amorphous InGaZnO₄ were compared with the mean optical depths of states in two sorts of transistor, which were put down to vacancies only by comparison with DFT. On average HSE06's were 17 and 31% too shallow, DD-PBE0's 36 and 13% too deep, and HISS's within 15%. HSE06's gap of amorphous InGaZnO₄ is 21% under measured ones, and DD-PBE0's and HISS's are 8 to 9% over.", "cell": {"atoms": "In48 Ga12 Zn12 O102", "side_Å": 13.16, "film's_density_g/cm³": 6.37}, "site": "cell 1, site 134 (In2Ga2), an O that was chosen at random, apart from its cell's others", "that_O_in_the_perfect_film": {"its_metals_(and_how_many_O_each_has)": "Ga at 1.86 Å (5 O), Ga at 1.89 Å (5 O), In at 2.23 Å (6 O), In at 2.29 Å (6 O)", "Bader_charge_e": -1.32, "electron's_potential_energy_over_the_mean_at_O_eV": -0.57, "atoms_within_3.5_Å_xyz": "O 0.00 0.00 0.00; Ga -1.21 -1.25 0.65; Ga 1.11 1.08 1.10; In -1.14 1.34 -1.37; In 1.49 -0.79 -1.55; O 2.43 0.89 -0.47; O 0.13 0.26 -2.70; O -2.37 -0.57 -1.22; O -0.18 1.25 2.55; O 2.11 -0.27 1.93; O -0.89 -2.81 -0.29; O -0.34 -2.05 2.18; O -2.57 -0.36 1.56; O -1.77 2.45 0.52; O 2.10 -2.53 -0.38; O 1.22 2.97 0.93; Ga -2.06 1.45 2.22; O 0.01 3.12 -1.33"}, "cell's_gap_eV": {"r²SCAN": 1.07, "HSE06": 2.11, "DD-PBE0": 2.86, "HISS": 2.98, "HSE06, relaxed": 2.19}, "calculated_static_permittivity_in_the_correction": 14.0, "charges": [{"charge": "+2", "starting_structures": "30, of which 12 went to another place or bonding", "has_settled_at_another_O_site": {"its_metals_(and_how_many_O_each_has)": "Ga at 2.06 Å (5 O), In at 2.15 Å (5 O), In at 2.21 Å (6 O), In at 2.38 Å (6 O)", "Bader_charge_e": -1.31, "electron's_potential_energy_over_the_mean_at_O_eV": 0.17}, "from_the_chosen_site_Å": 2.63, "film's_change": {"furthest_move": "O by 2.50 Å", "move_over_0.5_Å": "11 O, 3 In and 1 Zn", "bonds_broken": "6 In–O", "bonds_made": "9 In–O, 1 Ga–O and 1 Zn–O"}, "atoms_within_3.5_Å_xyz": "O 0.27 -0.57 1.67; Ga -1.40 0.20 1.83; O 1.24 2.10 0.40; O -2.25 -0.89 0.56; In -0.30 2.35 -0.96; In -1.19 -2.06 -1.07; In 2.52 0.48 0.55; Zn 0.91 -2.35 1.08; O -1.29 2.01 1.48; O 0.89 -1.80 -2.04; O -2.10 -0.60 -2.10; O 0.13 1.39 -2.73; O 2.59 -1.73 0.15; O -2.32 2.22 -0.87", "formation_energy_eV": {"r²SCAN": 1.85, "HSE06": 2.08, "DD-PBE0": 2.76, "HISS": 3.22, "HSE06, relaxed": 2.13}, "of_which_the_images'_correction_in_r²SCAN_eV": 0.37, "a_lower_form_one_hop_away": {"hop": "the vacancy moves", "barrier_in_r²SCAN_eV": 0.66, "formation_energy_eV": {"r²SCAN": 1.38, "HSE06": 1.35, "DD-PBE0": 2.02, "HISS": 2.14}}, "formation_energy_at_the_chosen_site,_before_it_settles_eV": {"r²SCAN": 3.6, "HSE06": 3.92, "DD-PBE0": 4.62, "HISS": 5.34, "HSE06, relaxed": 3.94}}, {"charge": "+1", "starting_structures": "5, of which 5 gave electrons to the conduction band", "no_form": "r²SCAN found none here, and the hybrids weren't tried."}, {"charge": "0", "starting_structures": "35, of which 6 gave electrons to the conduction band", "trapped_electrons": {"of_the_highest_filled_level": "Ga with 3 O has 20% (and gains 0.71 e), Ga with 4 O has 12% (and gains 0.41 e)", "closest_of_those_metals": "Ga–Ga at 2.80 Å, against 3.31 in the perfect film"}, "film's_change": {"furthest_move": "Ga by 0.33 Å"}, "atoms_within_3.5_Å_xyz": "Ga -0.98 -1.02 0.63; Ga 0.95 0.98 1.02; In -1.18 1.38 -1.34; In 1.53 -0.88 -1.62; O 2.29 0.80 -0.50; O 0.11 0.24 -2.60; O -2.35 -0.50 -1.25; O -0.83 -2.67 -0.30; O 2.06 -0.26 1.92; O -0.23 1.25 2.55; O -2.53 -0.35 1.54; O -0.32 -2.02 2.19; O -1.80 2.49 0.54; O 1.17 2.92 0.91; O 2.12 -2.56 -0.40; Ga -2.11 1.47 2.23; O -0.03 3.14 -1.34", "trapped_electrons'_Kohn–Sham_level_eV": {"r²SCAN": -0.62, "HSE06": -1.16, "DD-PBE0": -1.85, "HISS": -1.69}, "formation_energy_eV": {"r²SCAN": 4.49, "HSE06": 4.27, "DD-PBE0": 4.31, "HISS": 4.8}}], "level_(+2/0)_from_the_conduction_edge_eV": {"r²SCAN": 1.32, "HSE06": 1.09, "DD-PBE0": 0.77, "HISS": 0.79}, "that_level_with_the_lower_forms_one_hop_away_eV": {"r²SCAN": 1.56, "HSE06": 1.46, "DD-PBE0": 1.15, "HISS": 1.33}, "stable_charge_at_the_conduction_edge,_before_any_hop": {"r²SCAN": "+2", "HSE06": "+2", "DD-PBE0": "+2", "HISS": "+2"}, "those_methods_agree_on_it": true, "levels_with_every_charge_at_the_chosen_site_eV": {"(+2/0)": {"r²SCAN": 0.45, "HSE06": 0.17, "DD-PBE0": -0.16, "HISS": -0.27}}, "notes": ["At charge 0, relaxing in HSE06 led to another structure, with a move of 0.8 Å, so that has no value."], "note_on_the_runs": "A run of rough relaxations has up to four, with the time of all and the steps of the longest.", "run_times": ["rough r²SCAN relaxations of a search, in our DFT code, 36 runs (173 to 174 atoms): 38 to 813 s each on 8 vCPUs (AMD EPYC, Intel Xeon).", "relaxations with a learned potential, and not DFT, 2 runs (173 atoms): 9 to 11 s each on one shared H100.", "r²SCAN relaxation and single point, in our DFT code, 4 runs (173 to 174 atoms): 300 to 446 s each on 8 vCPUs (AMD EPYC, Intel Xeon).", "single points in HSE06, DD-PBE0, HISS, with the search for lower states, in our DFT code (173 atoms): 57 s on one H100.", "HSE06 relaxation and single point, in our DFT code (173 atoms): 38 s on one H100.", "rough r²SCAN relaxations of a search, in our DFT code, 9 runs (173 to 174 atoms): 151 to 3,363 s each on 4 vCPUs (AMD EPYC, Intel Xeon).", "single points in HSE06, DD-PBE0, HISS, with the search for lower states, in our DFT code, 3 runs (173 to 174 atoms): 41 to 55 s each on one H200.", "HSE06 relaxation and single point, in our DFT code, 3 runs (173 to 174 atoms): 22 to 35 s each on one H200.", "the molecule O₂ in each method, in our DFT code (2 atoms): 58 s on one H200.", "r²SCAN force constants by finite differences, in our DFT code (174 atoms): 276 s on 8 vCPUs (AMD EPYC).", "r²SCAN relaxation and single point, in our DFT code (174 atoms): 14 s on one H200.", "single points in r²SCAN, HSE06, DD-PBE0, HISS, with the search for lower states, in our DFT code (174 atoms): 149 s on one H200.", "single points in HSE06, with the search for lower states, in our DFT code (174 atoms): 40 s on one H200."]}